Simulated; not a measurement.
{"formula": "Y8SbTe4Se3", "space_group": "R-3m", "property": "electric field gradients and quadrupole couplings", "method": {"name": "r²SCAN+rVV10", "program": "dft", "known_error": "In our tests on 74 crystals, 83 quadrupole couplings of various elements lay typically 10% from the measured ones, and within 25% four times in five, though small ones can be far off."}, "notes": ["The gradients are for atoms at rest. Vzz is the tensor's principal value of largest size. A coupling is the size of eQVzz/h, for the isotope's tabulated quadrupole moment Q (Stone, IAEA, INDC(NDS)-0833, 2021). A site's number counts its element's sites in the structure's order.", "Spin–orbit coupling is left out, which can move the gradients at and beside Sb and Te. In our tests it moved some heavy elements' by next to nothing, and Bi's in Bi₂Se₃ by over half."], "caution": "Some of these results are doubtful; see the notes after them.", "values": {"sites": {"Y1": {"Vzz_1e21_V_per_m2": -0.44, "asymmetry": 0.0}, "Y2": {"Vzz_1e21_V_per_m2": -2.94, "asymmetry": 0.14}, "Sb": {"Vzz_1e21_V_per_m2": -0.6, "asymmetry": 0.0, "Vzz_axis": "along c", "isotope": "121Sb", "quadrupole_coupling_size_MHz": 7.84, "highest_NQR_line_MHz": 2.35}, "Te1": {"Vzz_1e21_V_per_m2": 3.78, "asymmetry": 0.0}, "Te2": {"Vzz_1e21_V_per_m2": -4.33, "asymmetry": 0.91}, "Se": {"Vzz_1e21_V_per_m2": 1.24, "asymmetry": 0.6}}}, "structure": {"cell": {"a": 8.442, "c": 21.067}, "sites": [["Y", "6c", 0, 0, 0.2618], ["Y", "18h", 0.161, 0.839, 0.5928], ["Sb", "3a", 0, 0, 0], ["Te", "3b", 0, 0, 0.5], ["Te", "9d", 0.5, 0, 0.5], ["Se", "9e", 0.5, 0, 0]], "relaxed_in": "r²SCAN+rVV10", "starting_structure": "a calculated one from the Alexandria database"}, "ground_state": {"method": "r²SCAN+rVV10", "program": "dft", "energy_above_hull_meV_per_atom": 40, "magnetic_order": "none"}, "notes_on_the_results": {"notes": ["At Sb, a coarser mesh of k-points changes the gradient by 7%.", "By Löwdin's projections, Sb's p orbital along the axis of Vzz holds 1.34 electrons, and the two across it 1.32 each on average. These counts move charge from anions to cations, so they compare only between sites with like neighbours, and to about 0.03 electron. In our tests an imbalance of under 0.2 electron followed the gradient poorly.", "At Y1, Y2, Te1, Te2 and Se, a coarser mesh of k-points may change the gradient by up to a quarter, or by 0.04 × 10²¹ V/m² where it is small.", "Where the asymmetry is near 1, Vzz's sign and axis say little."]}, "run_times": {"this_property": ["r²SCAN+rVV10 single point with electric field gradients, 2 runs (16 atoms): 19 s (6×6×6 k-mesh) and 20 s (432 k-points) on 16 vCPUs (Intel Xeon).", "r²SCAN+rVV10 single point (16 atoms, 8×8×8 k-mesh): 42 s on 16 vCPUs (Intel Xeon).", "Together these used 22 vCPU-minutes."]}}